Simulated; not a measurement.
{"material": "amorphous SiO₂/largely crystalline HfO₂ with an oxide layer of 50% Nb and 50% Tm, at 10.9×10¹⁴ cations/cm²", "family": "thinner and thicker dipole layers between amorphous silica and largely crystalline hafnia", "design": {"dopant": "Nb", "codopant": "Tm", "share": 50, "cations": 12}, "added_cations_1e14_per_cm2": {"Nb": 5.44, "Tm": 5.44}, "method": "Learned potentials made this structure. NEP89 quenched the two films, and PET-MAD relaxed them, and then, with every mass set to 25 u, melted the middle of the stack at 5000 K, held it at 3200 K for 4.5 ps, cooled it to 1400 K in 9 ps and then to 100 K, and relaxed it. r²SCAN in our DFT code at 500 eV (PAW, Γ point, dipole correction) then relaxed it for up to 12 steps, towards 0.12 eV/Å. Atoms tagged 0 stayed where the potentials put them, and those tagged 2 moved as one body. The undoped stacks' and crystalline oxides' values were calculated beforehand in our DFT code, with the same PAW files. A threshold shift is the vacuum step of a blank, which is the same stack with a layer of HfO₂, less this stack's. The learned potential is poor for open 4f shells, so it melted Lu in place of Tm, and only the DFT relaxation tells the two apart. There Tm is trivalent, with its 4f electrons held in the core, so their levels are left out of the gap. The blank's layer has as many cations as this one. What HSE06 adds to the blank is taken from a blank with eight. No cell was tested for whether bonds still join the silica to the hafnia.", "check_against_measurements": "At this dose the method failed its check. With La, Al and Y, mean shifts from the blank were 0.37 V off, where predicting no shift gives 0.29, though the three came out in the measured order. From the stack with no layer, which wasn't the check's zero, they were 0.20 V off. The measured values were interpolated or scaled from other doses, and the other elements and quantities are unchecked at this one. No measured shift was compared for Nb. No measured shift was compared for Tm.", "limits": "There is no silicon channel, gate metal or fixed charge, and the layer was put at the interface by hand. The potentials have no explicit long-range electrostatics. PET-MAD's energies favour large dipoles more than r²SCAN's do, so it probably exaggerates differences between layers. The slab's free faces can set its gap. The melt's height is fixed by an assumed volume for each oxide, which the added thickness mostly repeats.", "note": "This is one small glass. Its step scatters from glass to glass by 0.6 to 1.2 V, depending on the layer, so only the mean of many is a prediction. A state's shares are as our DFT code divides it among the atoms, and another division would give other shares.", "caution": "Some of these results are doubtful; see the notes after them.", "zero_of_the_shifts": "The blank only adds HfO₂ to HfO₂, which should shift nothing, yet its vacuum step lies 0.41 ± 0.05 V from that of the stack with no layer, for an unknown cause. So the zero of these shifts is unsure by about that much, and those from the blank were mostly more negative than the measured ones. This layer's mean shift is negative from the blank and positive from the stack with no layer, so the calculation doesn't show which way it moves a threshold.", "threshold_shift_of_all_cells_V": {"mean": -0.107, "standard_error": 0.078, "cells": 128, "mean_from_the_stack_with_no_layer": 0.303}, "r2SCAN": {"vacuum_step_hafnia_less_silica_eV": -0.888, "slab_gap_eV": 3.106, "highest_filled_state_shares": {"O": 0.96, "Si": 0.01, "Hf": 0.0, "Nb": 0.02, "Tm": 0.01}, "lowest_empty_state_shares": {"O": 0.33, "Si": 0.0, "Hf": 0.06, "Nb": 0.61, "Tm": 0.01}, "threshold_shift_V": -1.058, "largest_force_left_eV_per_angstrom": 0.113, "dopants": {"Nb": {"effective_coordination_number": 4.28, "oxygen_bond_angstrom": 1.904, "share_of_its_oxygens_on_Si": 0.12, "share_of_its_oxygens_on_Hf": 0.5}, "Tm": {"effective_coordination_number": 5.23, "oxygen_bond_angstrom": 2.214, "share_of_its_oxygens_on_Si": 0.41, "share_of_its_oxygens_on_Hf": 0.38}}, "Si_O_Si_bridges": 41, "oxygens_on_one_Si": 14, "O_O_bonds": 0}, "structure_from_the_learned_potentials": {"cell_angstrom": [10.5, 10.5, 31.0], "elements": "O O O O O Si O Si O O O O Si O Si O Si O Si O O O O Si O Si Si Si O Si O O O Si O Si Si O Si Si O O Si O O Si O Si O O O O O O O Si Si O O O O Si O O O O O O Si O O Si O O O O Hf O Hf Hf Hf Hf O O O O O O O Hf O O O O O O Hf O Hf Hf O O O O O O Hf O O O O Hf O Hf O O O Hf O Hf O O O O Hf O O O O O Hf Hf Hf O O Hf Hf O O Hf O Hf Hf Hf Nb Tm O O O O O Nb Nb Nb O O O O Tm Tm O O O Nb O O Tm Tm O O O O O O O O O Nb Tm O", "tags": "111010001010100110011111111010010001111111010010001100111010000001000010112111222221212221211121221211112122112121212222221122122212111112112112111111111111111111111111111111111111", "positions_angstrom": [[4.472, 1.457, 10.778], [2.694, 7.528, 9.897], [0.349, 3.593, 17.36], [7.817, 4.798, 8.108], [9.551, 3.694, 12.198], [1.522, 1.25, 6.357], [5.402, 3.393, 7.851], [4.64, 0.647, 6.488], [6.91, 8.172, 11.877], [2.52, 8.545, 5.537], [3.864, 4.809, 9.828], [1.077, 5.396, 6.838], [4.555, 0.305, 9.6], [9.558, 6.74, 8.069], [8.636, 4.002, 6.952], [9.497, 0.89, 9.311], [3.528, 6.183, 10.674], [3.071, 0.876, 6.243], [10.462, 2.067, 8.711], [5.059, 6.576, 11.113], [7.139, 4.551, 15.865], [7.41, 6.695, 9.734], [5.804, 2.631, 12.909], [9.138, 5.217, 11.871], [10.034, 1.109, 11.898], [6.524, 3.861, 17.212], [6.551, 9.695, 11.481], [1.106, 8.886, 6.255], [7.465, 5.458, 11.986], [4.436, 5.568, 5.856], [0.708, 10.421, 5.794], [0.49, 2.813, 10.084], [4.964, 9.688, 5.855], [10.241, 6.297, 6.65], [1.336, 2.779, 5.752], [2.077, 1.97, 13.975], [0.89, 8.374, 17.733], [7.939, 10.42, 11.169], [4.867, 1.46, 12.392], [9.503, 0.038, 10.731], [2.223, 3.071, 15.189], [9.564, 5.398, 10.284], [2.011, 4.146, 6.384], [4.324, 3.3, 19.782], [1.316, 8.785, 7.881], [4.153, 4.334, 8.336], [1.489, 2.659, 12.612], [5.995, 3.208, 6.327], [0.04, 7.7, 5.872], [4.352, 5.691, 7.477], [10.337, 9.183, 10.734], [1.796, 5.997, 15.035], [7.597, 3.036, 6.221], [9.241, 5.176, 5.982], [3.049, 10.158, 9.519], [0.171, 2.595, 11.681], [6.663, 6.743, 11.178], [9.753, 3.099, 7.693], [5.238, 9.108, 15.236], [5.626, 4.54, 5.462], [3.855, 8.33, 7.776], [4.02, 8.399, 6.146], [4.667, 7.1, 5.41], [5.421, 1.825, 5.723], [1.115, 1.322, 7.902], [5.611, 9.701, 10.146], [2.792, 3.655, 7.737], [5.012, 0.698, 8.073], [2.661, 8.774, 8.798], [3.067, 4.83, 5.342], [3.597, 1.351, 13.51], [8.626, 5.834, 9.038], [7.659, 3.849, 20.56], [5.969, 8.652, 21.206], [2.203, 1.924, 25.657], [0.444, 5.892, 20.127], [3.877, 7.403, 21.53], [5.627, 3.311, 21.85], [7.453, 8.322, 25.23], [2.201, 5.735, 24.134], [0.452, 8.323, 25.232], [0.453, 3.071, 25.232], [7.453, 6.848, 23.842], [9.166, 5.897, 21.997], [0.452, 9.573, 23.647], [4.42, 6.462, 16.253], [0.453, 1.6, 23.842], [5.703, 7.177, 25.656], [0.453, 4.323, 23.649], [2.246, 10.124, 20.086], [9.2, 9.616, 25.603], [1.033, 0.923, 14.654], [2.121, 3.159, 21.33], [9.973, 7.992, 18.396], [9.201, 1.924, 25.655], [9.308, 8.43, 21.553], [3.953, 8.321, 25.233], [7.451, 1.599, 23.841], [7.556, 7.622, 21.816], [5.702, 5.735, 24.134], [4.301, 4.606, 14.349], [2.268, 0.78, 21.988], [5.635, 0.846, 22.076], [8.917, 5.38, 18.312], [2.202, 7.175, 25.658], [6.159, 6.623, 14.014], [5.701, 0.486, 24.131], [9.202, 7.175, 25.657], [7.045, 1.104, 19.791], [5.595, 0.393, 17.744], [3.95, 4.321, 23.651], [5.749, 4.758, 20.414], [7.452, 9.572, 23.646], [0.441, 7.226, 21.646], [3.95, 9.571, 23.648], [3.824, 8.6, 19.735], [2.2, 9.616, 25.606], [2.201, 0.486, 24.132], [0.452, 6.85, 23.843], [9.202, 0.487, 24.131], [5.702, 1.926, 25.656], [5.701, 4.367, 25.608], [7.668, 9.426, 18.677], [1.895, 8.58, 21.266], [7.452, 3.071, 25.232], [3.952, 1.599, 23.843], [2.196, 2.095, 18.684], [3.952, 6.848, 23.846], [7.45, 4.322, 23.649], [2.199, 4.366, 25.609], [3.982, 2.138, 21.541], [9.202, 5.736, 24.133], [4.149, 1.879, 18.191], [9.262, 8.857, 14.374], [9.343, 2.82, 15.116], [8.055, 7.485, 18.254], [7.24, 1.999, 21.528], [9.202, 4.365, 25.605], [2.289, 6.268, 22.103], [3.929, 6.783, 18.214], [5.703, 9.617, 25.605], [5.698, 9.616, 19.417], [7.812, 0.821, 17.732], [3.952, 3.071, 25.233], [0.518, 1.965, 21.53], [5.17, 0.648, 15.504], [10.276, 3.368, 20.293], [7.329, 0.702, 15.766], [5.697, 0.027, 12.618], [5.283, 2.897, 16.794], [1.203, 8.133, 13.396], [3.001, 4.865, 15.619], [9.186, 4.984, 20.12], [10.49, 7.512, 14.605], [6.046, 4.909, 18.357], [5.667, 6.169, 22.008], [1.474, 9.835, 18.228], [3.337, 1.01, 16.582], [6.278, 4.476, 13.863], [1.202, 1.458, 16.891], [7.832, 2.933, 17.645], [4.072, 0.647, 19.957], [2.412, 5.962, 11.75], [9.354, 4.142, 16.351], [5.713, 7.877, 18.194], [7.567, 6.535, 20.089], [0.879, 7.46, 11.505], [1.812, 4.119, 19.298], [4.032, 5.985, 20.079], [3.058, 4.843, 17.642], [9.737, 5.721, 15.451], [0.45, 0.68, 20.286], [9.895, 6.37, 12.674], [2.057, 7.323, 18.1], [7.649, 7.443, 16.346], [9.669, 0.617, 16.965], [9.183, 1.551, 22.088], [5.924, 7.467, 15.579], [9.317, 0.506, 14.852], [0.7, 8.383, 16.132]]}, "structure_after_r2SCAN": {"cell_angstrom": [10.5, 10.5, 31.0], "elements": "O O O O O Si O Si O O O O Si O Si O Si O Si O O O O Si O Si Si Si O Si O O O Si O Si Si O Si Si O O Si O O Si O Si O O O O O O O Si Si O O O O Si O O O O O O Si O O Si O O O O Hf O Hf Hf Hf Hf O O O O O O O Hf O O O O O O Hf O Hf Hf O O O O O O Hf O O O O Hf O Hf O O O Hf O Hf O O O O Hf O O O O O Hf Hf Hf O O Hf Hf O O Hf O Hf Hf Hf Nb Tm O O O O O Nb Nb Nb O O O O Tm Tm O O O Nb O O Tm Tm O O O O O O O O O Nb Tm O", "tags": "111010001010100110011111111010010001111111010010001100111010000001000010112111222221212221211121221211112122112121212222221122122212111112112112111111111111111111111111111111111111", "positions_angstrom": [[4.509, 1.474, 10.678], [2.716, 7.512, 9.866], [0.462, 3.501, 17.183], [7.817, 4.798, 8.108], [9.55, 3.657, 12.146], [1.522, 1.25, 6.357], [5.402, 3.393, 7.851], [4.64, 0.647, 6.488], [6.938, 8.168, 11.855], [2.52, 8.545, 5.537], [3.9, 4.785, 9.831], [1.077, 5.396, 6.838], [4.562, 0.275, 9.571], [9.558, 6.74, 8.069], [8.636, 4.002, 6.952], [9.471, 0.913, 9.289], [3.544, 6.16, 10.664], [3.071, 0.876, 6.243], [10.462, 2.067, 8.711], [5.072, 6.576, 11.081], [7.286, 4.487, 15.67], [7.437, 6.714, 9.734], [5.935, 2.578, 12.741], [9.153, 5.173, 11.806], [10.03, 1.093, 11.874], [6.665, 3.724, 16.967], [6.559, 9.672, 11.431], [1.106, 8.886, 6.255], [7.49, 5.404, 11.892], [4.436, 5.568, 5.856], [0.708, 10.421, 5.794], [0.502, 2.81, 10.059], [4.964, 9.688, 5.855], [10.241, 6.297, 6.65], [1.336, 2.779, 5.752], [2.148, 1.955, 13.836], [0.997, 8.298, 17.485], [7.938, 10.413, 11.127], [4.92, 1.468, 12.266], [9.495, 0.036, 10.685], [2.264, 3.037, 15.05], [9.6, 5.359, 10.231], [2.011, 4.146, 6.384], [4.41, 3.171, 19.516], [1.316, 8.785, 7.881], [4.153, 4.334, 8.336], [1.537, 2.662, 12.495], [5.995, 3.208, 6.327], [0.04, 7.7, 5.872], [4.352, 5.691, 7.477], [10.341, 9.198, 10.637], [1.881, 5.982, 14.809], [7.597, 3.036, 6.221], [9.241, 5.176, 5.982], [3.047, 10.153, 9.52], [0.184, 2.577, 11.644], [6.674, 6.733, 11.179], [9.753, 3.099, 7.693], [5.351, 9.033, 14.997], [5.626, 4.54, 5.462], [3.855, 8.33, 7.776], [4.02, 8.399, 6.146], [4.667, 7.1, 5.41], [5.421, 1.825, 5.723], [1.115, 1.322, 7.902], [5.612, 9.662, 10.105], [2.792, 3.655, 7.737], [5.012, 0.698, 8.073], [2.661, 8.774, 8.798], [3.067, 4.83, 5.342], [3.662, 1.384, 13.356], [8.626, 5.834, 9.038], [7.783, 3.649, 20.248], [6.109, 8.453, 20.896], [2.326, 1.637, 25.33], [0.547, 5.727, 19.799], [3.989, 7.223, 21.24], [5.758, 3.119, 21.556], [7.576, 8.034, 24.903], [2.324, 5.448, 23.808], [0.575, 8.036, 24.906], [0.576, 2.784, 24.905], [7.576, 6.561, 23.515], [9.294, 5.658, 21.683], [0.575, 9.286, 23.321], [4.49, 6.399, 15.995], [0.576, 1.313, 23.515], [5.826, 6.889, 25.329], [0.576, 4.036, 23.322], [2.391, 9.949, 19.817], [9.323, 9.328, 25.276], [1.144, 0.852, 14.448], [2.256, 2.956, 21.107], [10.094, 7.878, 18.156], [9.324, 1.637, 25.329], [9.425, 8.205, 21.266], [4.076, 8.034, 24.906], [7.574, 1.312, 23.515], [7.667, 7.418, 21.53], [5.825, 5.448, 23.807], [4.352, 4.506, 14.121], [2.404, 0.554, 21.678], [5.762, 0.632, 21.761], [8.998, 5.248, 18.006], [2.325, 6.888, 25.331], [6.198, 6.554, 13.82], [5.824, 0.199, 23.804], [9.325, 6.887, 25.33], [7.141, 0.952, 19.51], [5.711, 0.261, 17.452], [4.073, 4.034, 23.324], [5.865, 4.58, 20.122], [7.575, 9.285, 23.319], [0.562, 7.02, 21.339], [4.073, 9.284, 23.322], [3.971, 8.464, 19.47], [2.323, 9.329, 25.279], [2.324, 0.199, 23.806], [0.576, 6.562, 23.516], [9.325, 0.2, 23.804], [5.825, 1.638, 25.33], [5.824, 4.08, 25.281], [7.788, 9.305, 18.404], [2.019, 8.365, 20.951], [7.575, 2.784, 24.906], [4.075, 1.312, 23.516], [2.328, 1.994, 18.442], [4.075, 6.561, 23.519], [7.573, 4.035, 23.322], [2.322, 4.079, 25.282], [4.111, 1.964, 21.265], [9.326, 5.448, 23.806], [4.265, 1.751, 17.913], [9.345, 8.8, 14.137], [9.481, 2.758, 14.896], [8.18, 7.37, 17.979], [7.365, 1.819, 21.246], [9.325, 4.077, 25.278], [2.409, 6.047, 21.787], [4.037, 6.695, 17.957], [5.826, 9.33, 25.278], [5.842, 9.51, 19.151], [7.923, 0.688, 17.435], [4.075, 2.784, 24.906], [0.639, 1.781, 21.242], [5.291, 0.588, 15.224], [10.416, 3.214, 20.044], [7.443, 0.63, 15.467], [5.696, 0.016, 12.548], [5.428, 2.77, 16.508], [1.267, 8.092, 13.176], [3.069, 4.836, 15.397], [9.291, 4.802, 19.808], [10.574, 7.465, 14.414], [6.158, 4.766, 18.098], [5.799, 5.966, 21.713], [1.584, 9.754, 17.98], [3.441, 0.92, 16.317], [6.353, 4.409, 13.728], [1.288, 1.347, 16.694], [7.955, 2.793, 17.401], [4.195, 0.507, 19.655], [2.393, 5.9, 11.684], [9.508, 4.073, 16.145], [5.843, 7.756, 17.875], [7.695, 6.352, 19.795], [0.846, 7.389, 11.331], [1.998, 4.005, 19.094], [4.156, 5.838, 19.795], [3.174, 4.769, 17.397], [9.882, 5.666, 15.272], [0.566, 0.504, 20.002], [9.891, 6.338, 12.586], [2.176, 7.258, 17.845], [7.797, 7.384, 16.071], [9.763, 0.49, 16.69], [9.304, 1.353, 21.793], [6.024, 7.413, 15.393], [9.422, 0.462, 14.55], [0.812, 8.37, 15.895]]}, "notes_on_the_results": {"known_limit": "Where our DFT code holds a lanthanide's 4f shell in the core, it uses pslibrary's PAW files with an added f projector. That projector was set by agreement with VASP, so a repeat in VASP isn't wholly independent. "}, "run_times": ["melt and quench of 2 cells with the learned potential PET-MAD, 64 runs (180 atoms): 2,581 to 5,042 s each on 4 vCPUs (AMD EPYC, Intel Xeon).", "r²SCAN relaxation in our DFT code, 128 runs (180 atoms): 157 to 736 s each on 16 vCPUs (AMD EPYC, Intel Xeon).", "HSE06 single point in our DFT code, 4 runs (180 atoms): 952 to 1,019 s each on 16 vCPUs (AMD EPYC)."]}